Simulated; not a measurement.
{"formula": "ThSe2", "space_group": "Pnma", "property": "surface energy and band edges", "of": {"face": "(0 0 1)", "termination": "Se, with Th at 0.39 Å beneath it as cut"}, "method": {"name": "r²SCAN+rVV10 on a slab, with HSE06 for the band edges that are marked so", "program": "dft", "known_error": "In our tests on ten faces, ionisation energies were on average 0.4 eV off in HSE06 and 0.8 in r²SCAN, and up to 1.1 and 1.7 too low (MgO), and seven faces' affinities 0.3 and 0.4 eV off on average, and up to 0.9 and 1.2; the surface energy is untested."}, "notes": ["The cut breaks 17.8 Th–Se (2.93 to 3.39 Å) bonds per nm², for the two new faces together.", "The slab is bare and stoichiometric. A learned potential (PET-OMat) chose its cut and starting positions, from which r²SCAN+rVV10 relaxed it, with its middle held. A reconstruction may have been missed.", "The remaining notes are on the crystal's structure and ground state.", "With spin–orbit coupling a gap in r²SCAN+rVV10 is usually too narrow, so it needn't be nearer the real one than the gap without."], "caution": "The crystal's structure or ground state is in some doubt; see the notes after the results.", "values": {"surface_energy_J_per_m2": 0.77, "ionisation_energy_eV": 4.82, "electron_affinity_eV": 3.9, "ionisation_energy_hse06_eV": 5.0, "electron_affinity_hse06_eV": 3.77, "gap_at_face_eV": 0.92, "tensile_surface_stress_averaged_over_directions_N_per_m": 0.3, "outer_atoms_move_out_from_slab_middle_A": {"Se": 0.18}}, "structure": {"cell": {"a": 7.599, "b": 4.428, "c": 9.077}, "sites": [["Th", "4c", 0.2518, 0.25, 0.1213], ["Se", "4c", 0.0289, 0.25, 0.8357], ["Se", "4c", 0.1405, 0.25, 0.4298]], "relaxed_in": "r²SCAN+rVV10", "starting_structure": "a measured one from the Crystallography Open Database", "slab": {"atoms": 36, "thickness_A": 27.2, "surface_cell": {"a": 4.43, "b": 7.6, "gamma": 90.0}}}, "ground_state": {"method": "r²SCAN+rVV10", "program": "dft", "energy_above_hull_meV_per_atom": 0, "magnetic_order": "none"}, "notes_on_the_results": {"notes": ["The values leave out spin–orbit coupling, which takes the crystal's gap from 0.92 to 0.76 eV, and can move both band edges.", "The remaining notes are on the crystal's structure and ground state.", "At its size, the gap in r²SCAN+rVV10 is typically 20 to 40% too narrow, by our tests, and can be under half the real one."]}, "run_times": {"this_property": ["The learned potential PET-OMat, first guess at the structure, which DFT may not use (12 atoms): 11 s on 4 vCPUs (AMD EPYC).", "The learned potential PET-OMat, screening and relaxations of candidate slabs, 3 runs (at most 128 atoms): from 34 s (1 face) to 3.0 min (13 faces) on 16 vCPUs, summing to 4.4 min.", "r²SCAN+rVV10 relaxation in a fixed cell, 6 runs (cell with vacuum): from 19 s (24 atoms, 15 k-points, 6 steps) to 45 s (60 atoms, 9 k-points, 5 steps) on 16 vCPUs, summing to 3.6 min.", "r²SCAN+rVV10 single point, 7 runs (cell with vacuum): from 14 s (24 atoms, 28 k-points) to 33 s (60 atoms, 12 k-points) on 16 vCPUs, summing to 2.8 min.", "r²SCAN+rVV10 single point, 5 runs: from 21 s (12 atoms, 112 k-points) to 51 s (24 atoms, 12 k-points, cell with vacuum) on 4 vCPUs (Intel Xeon), summing to 2.7 min.", "r²SCAN+rVV10 single point with band energies, 3 runs (cell with vacuum): from 36 s (36 atoms, 28 k-points, bands at 21 k-points) to 71 s (60 atoms, 12 k-points, bands at 14 k-points) on 16 vCPUs (AMD EPYC), summing to 2.7 min.", "r²SCAN+rVV10 single point with band energies, 2 runs (12 atoms, bands at 1 k-point): 14 s (54 k-points) and 17 s (72 k-points) on 4 vCPUs (Intel Xeon).", "HSE06 single point, 4 runs: from 23 s (12 atoms, 54 k-points) to 1.8 min (36 atoms, 6 k-points, cell with vacuum) on 16 vCPUs (AMD EPYC), summing to 3.9 min.", "Together these used 4.9 vCPU-hours.", "These runs were for 3 cuts of its faces together."]}}